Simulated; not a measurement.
{"property": "adsorption energy", "adsorbate": "HfBr4", "adsorbate_name": "hafnium tetrabromide", "adsorbate_formula": "Br4Hf", "surface": "bare θ-TaN(0001), ending in Ta", "series": ["Adsorption of compounds of Hf on bare θ-TaN(0001), ending in Ta, changing the ligands"], "definition": "The energy of the slab with one adsorbate, less those of the relaxed clean slab and the free adsorbate, so that a negative one means binding. It has no zero-point, thermal or spin–orbit term.", "method": "Plane-wave PAW DFT, with a dipole correction and Gaussian smearing of 0.2 eV, extrapolated to none. r²SCAN+rVV10 relaxed the slabs at a cutoff of 570 eV with a shifted 2×2 mesh, and their energies are single points with a shifted 3×3 mesh. rev-vdW-DF2 and vdW-DF2 each relaxed the lowest structure and its references again, with no search of its own (so a looser form may be lower in it) and with the slab scaled to its own lattice, at 510 eV (570 for vdW-DF2). The free adsorbate is in a box, at Γ with 0.01 eV of smearing. The DFT code's cutoffs are the middle of a smooth edge, and its single points have its search for lower electronic states. The slab's runs have no spin.", "slab": "The slab was cut from the bulk crystal, with 7 atomic layers, and Ta outermost on both sides. The lowest 3 are held at the bulk's places. Its cell has 48 Ta and 36 N, and one adsorbate on one side, which is 1.12 per nm².", "search": "The learned potential PET-MAD with D3 and another learned potential proposed poses from 208 starts and 48 further moves. DFT took a few steps in 12 trials, and went on to relax 5. The search was for the whole molecule, and didn't look for its reactions, whose products may lie much lower. Starts were put in contact, so a barrier may lie between the gas and a structure here.", "known_errors": "Against 5 measured energies of small molecules on RuO₂, IrO₂ and TiN, r²SCAN+rVV10 failed our check. It missed them by 0.47 eV on average (41% of their mean), mostly binding too strongly. The other methods' errors in the energies were 31% in rev-vdW-DF2, 17% in vdW-DF2 and 36% in RPBE. None of those adsorbates had Br or Hf. Against the RPA on its own structures, on Cu, Ru, Mo and TiN, r²SCAN+rVV10 bound molecules more strongly by 0.42 eV on average (44%, in 38 cases), and atoms and radicals by 0.45 eV (12%, in 17). rev-vdW-DF2 did so by 21% and 13%. In 70 random cases, two searches that were at least as thorough as this one differed by over 0.05 eV in five (by up to 1.2 eV, or about 50%), and in a sixth only one of them found a minimum with the molecule whole. So a lower structure is missed in a few per cent or more. In 25 cases, 1.3 to 2 times the area moved the energy by 0.02 eV on average (1%), and 0.19 at most. On ten metallic faces two more held layers moved CO's and O's energies by 0.06 eV on average (2%), and by 0.13 at most.", "notes": ["θ-TaN has the structure of WC, and isn't the usual hexagonal phase, ε. Barrier films are mostly cubic or amorphous.", "The energies here count from a higher, metastable form."], "doubts": ["Some of these results are doubtful; see the notes after them."], "adsorption_energy_eV": {"r²SCAN+rVV10": -4.46, "rev-vdW-DF2": null, "vdW-DF2": null}, "why_null": {"rev-vdW-DF2": "It didn't keep this form in that functional. It is split into Br2Hf (bonded to the surface's Ta) and 2 × Br (bonded to the surface's Ta). Within the adsorbate 2 Br–Hf bonds opened.", "vdW-DF2": "It didn't keep this form in that functional. It is split into Br2Hf (bonded to the surface's Ta) and 2 × Br (bonded to the surface's Ta). Within the adsorbate 2 Br–Hf bonds opened."}, "lower_product_from_another_start": {"about": "So in r²SCAN+rVV10 the whole adsorbate is at best metastable. The barrier to this wasn't calculated and may be high, and other products may lie lower.", "binding": "It is split into Br2Hf (bonded to the surface's Ta) and 2 × Br (bonded to the surface's Ta). Within the adsorbate 2 Br–Hf bonds opened.", "energy_from_the_same_zero_eV": {"r²SCAN+rVV10": -5.14, "rev-vdW-DF2": -4.54, "vdW-DF2": -2.95}}, "in_r²SCAN+rVV10": {"geometry": {"about": "A bond here is a distance within 0.4 Å of the sum of two covalent radii, or 0.3 Å with H.", "binding": "Its Hf is bonded to 4 Ta of the surface; 2 of its Br are each bonded to 3 Ta of the surface; 2 of its Br are each bonded to 1 Ta of the surface.", "bonds_to_the_surface": {"adsorbate Hf (which had bonds to 4 Br) to surface Ta (which had 3 N among its neighbours)": {"ang": [2.81, 2.81, 3.31, 3.42], "bond_index_ICOBI": [0.68, 0.68, null, null]}, "adsorbate Br (which had bonds to 1 Hf) to surface Ta (which had 3 N among its neighbours)": {"ang": [2.7, 2.7, 2.72, 2.73, 2.74, 2.74, 2.79, 2.88], "bond_index_ICOBI": [0.38, 0.38, 0.37, 0.37, 0.32, 0.31, 0.41, 0.34]}}, "height_of_its_lowest_Br_over_the_outermost_Ta_ang": 2.11, "its_most_changed_bonds_free_and_adsorbed_ang": {"Br–Hf": [[2.446, 3.086], [2.446, 3.076], [2.446, 2.634], [2.446, 2.56]]}, "largest_move_in_the_slab_but_for_H_ang": {"Ta": 0.12}, "shortest_distance_to_its_periodic_images_ang": 5.11}, "parts_of_the_energy_eV": {"straining_the_slab": 0.32, "straining_the_adsorbate": 4.95, "between_its_periodic_images_without_the_slab": -0.03, "joining_the_two_in_those_shapes": -9.7}, "rVV10's_term_within_the_whole_eV": -0.99, "bader_charges_e": {"net_on_the_adsorbate's_atoms": -1.38, "at_its_closest_bonds_before_and_after": {"adsorbate Hf (which had bonds to 4 Br)": [2.22, 1.28], "adsorbate Br (which had bonds to 1 Hf)": [-0.56, -0.68], "surface Ta (which had 3 N among its neighbours)": [0.79, 0.88]}}, "dipole_of_the_free_adsorbate_debye": 0.0, "work_function_clean_and_covered_eV": [5.23, 4.23], "d_band_centre_of_the_clean_site_from_the_fermi_level_eV": {"Ta": 1.42}, "vibrations": {"about": "Harmonic and unscaled. The slab is fixed but for atoms bonded to the adsorbate (unless 6.5 or more times as heavy as their partner), so some modes are partly the slab's. The zero-point change is with all of it fixed. The adsorbed list has only modes with over 12% of their kinetic energy on the adsorbate. Modes against the surface are rough, and those under 100 cm⁻¹ aren't listed.", "free_per_cm": [277, 275, 275, 234], "adsorbed_per_cm": [219, 211, 207, 205, 188, 185, 179, 174, 147, 139, 136, 130, 124, 121, 117, 114, 106, 103], "change_of_zero_point_energy_on_adsorption_eV": 0.02}, "other_relaxed_structures": [{"binding": "Its Hf is bonded to 3 Ta of the surface; 2 of its Br are each bonded to 3 Ta of the surface; 1 of its Br is bonded to 1 Ta of the surface.", "closest_bonds": ["adsorbate Hf (which had bonds to 4 Br) to surface Ta (which had 3 N among its neighbours), 2.85 Å", "adsorbate Hf (which had bonds to 4 Br) to surface Ta (which had 3 N among its neighbours), 2.97 Å"], "energy_from_the_same_zero_eV": -4.35}], "structure": {"about": "In Å, from the slab's nearest atom, with z along the outward normal.", "cell_ang": [[10.15, 0.0, 0.0], [-5.075, 8.79, 0.0], [0.0, 0.0, 30.0]], "adsorbate": ["Hf 3.80 2.22 2.31", "Br 5.09 -0.01 2.87", "Br 6.79 2.95 2.11", "Br 1.69 -0.01 2.11", "Br 2.57 4.35 3.00"], "nearest_atoms_of_the_slab": ["Ta 0.00 0.00 0.00", "Ta 7.64 4.41 0.00", "Ta 2.54 -1.50 0.00", "Ta 7.67 1.46 0.00", "Ta 5.12 2.92 -0.06", "Ta 2.54 1.44 -0.07", "Ta 5.11 -0.03 0.09", "Ta 2.57 4.36 0.11", "N 3.40 2.92 -1.45", "N 0.86 -1.48 -1.47"]}}, "orbital_levels_from_the_vacuum_eV": {"about": "An empty level within 1.2 eV of the vacuum is left out.", "r²SCAN+rVV10": {"free_adsorbate": {"highest_filled": -7.93, "lowest_empty": -2.91}}}, "notes_on_the_results": {"doubts": ["It counts as whole, but has 2 Br–Hf bonds stretched by over 18%, and so has gone part of the way to a reaction."]}, "runs_below": "They are those on the slab with its adsorbate, and any that ran out of memory. The references' had like inputs, and are left out with their warnings. The first steps were stopped after six on purpose, which the DFT code can call a failure.", "run_times": ["relaxations with a learned potential, and not DFT (89 atoms): 25 s on one shared H100.", "search for poses with the learned potential PET-MAD-S 1.6.0 and D3 (89 atoms): 687 s on 16 vCPUs (Intel Xeon).", "r²SCAN+rVV10 first steps from several poses in the DFT code, 4 runs (89 atoms): 517 to 1,185 s each on 8 vCPUs (AMD EPYC, Intel Xeon).", "r²SCAN+rVV10 relaxation (89 atoms): 561 s on 8 vCPUs (Intel Xeon).", "r²SCAN+rVV10 forces at displaced structures, for vibrations, in the DFT code (89 atoms): 8,852 s on 8 vCPUs (AMD EPYC).", "run in the DFT code that needed more memory, 2 runs: 762 to 847 s each on 8 vCPUs (AMD EPYC).", "r²SCAN+rVV10 single point (89 atoms): 763 s on 16 vCPUs (AMD EPYC).", "r²SCAN+rVV10 single point, 2 runs (89 atoms): 696 to 1,259 s each on 8 vCPUs (AMD EPYC, Intel Xeon).", "rev-vdW-DF2 relaxation, 2 runs (89 atoms): 136 to 159 s each on 8 vCPUs (AMD EPYC).", "rev-vdW-DF2 single point, 2 runs (89 atoms): 134 to 231 s each on 8 vCPUs (AMD EPYC).", "vdW-DF2 relaxation, 2 runs (89 atoms): 276 to 360 s each on 8 vCPUs (AMD EPYC).", "vdW-DF2 single point, 2 runs (89 atoms): 246 to 375 s each on 8 vCPUs (Intel Xeon)."]}